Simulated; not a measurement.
{"formula": "Au6GaGe", "space_group": "P-1", "property": "plasma frequency and Fermi velocity", "method": {"name": "r²SCAN", "program": "The DFT code and BoltzTraP2 26.3.1", "known_error": "In our tests on 28 metals, its plasma frequencies missed the measured ones by 13% in the median and were mostly too high, most of all in the magnets Fe and FeSn, at 1.7 and 2.6 times the measured."}, "notes": ["BoltzTraP2 interpolated the bands from 2272 irreducible k-points. The sums over the Fermi surface are at 300 K, without spin–orbit coupling. The plasma frequency is Drude's, unscreened. All electrons are taken to have one mean free path λ, which isn't calculated. Correlations that make electrons heavier are left out.", "The remaining notes are on the crystal's structure and ground state.", "The crystal's structure is within 0.1 Å of space group C2/m."], "values": {"plasma_frequency_eV": 6.1, "rms_fermi_velocity_1e5_m_per_s": 9.95, "resistivity_times_mean_free_path_1e-16_ohm_m2": 13.6, "lowest_plasma_frequency_eV": 5.94, "highest_plasma_frequency_eV": 6.32, "resistivity_times_mean_free_path_along_best_axis_1e-16_ohm_m2": 12.5, "resistivity_times_mean_free_path_along_worst_axis_1e-16_ohm_m2": 14.5}, "structure": {"cell": {"a": 5.079, "b": 5.098, "c": 6.455, "alpha": 111.48, "beta": 111.46, "gamma": 90.83}, "sites": [["Au", "2i", 0.1049, 0.6729, 0.2464], ["Au", "2i", 0.2836, 0.2894, 0.4901], ["Au", "2i", 0.3321, 0.8995, 0.7533], ["Ga", "1a", 0, 0, 0], ["Ge", "1e", 0.5, 0.5, 0]], "relaxed_in": "r²SCAN", "starting_structure": "a calculated one from the Alexandria database"}, "ground_state": {"method": "r²SCAN", "program": "dft", "energy_above_hull_meV_per_atom": 73, "magnetic_order": "none"}, "notes_on_the_results": {"notes": ["The plasma frequency is 6.32 eV at 9° from c, 6.03 at 15° from [1−10] and 5.94 at 24° from [111], with a root mean square of 6.10. On their own k-mesh, these sums have 0.26 states per eV and atom at the Fermi level.", "The resistivity times λ is 12.5 × 10⁻¹⁶ Ω m² at 5° from c, 14.0 at 16° from [1−10] and 14.5 at 25° from the normal to the ac plane, with a harmonic mean of 13.6."]}, "run_times": {"this_property": ["r²SCAN single point with band energies, 6 runs (8 atoms, 336 k-points): from 19 s (bands at 284 k-points) to 32 s (bands at 1,136 k-points) on 16 vCPUs (AMD EPYC), summing to 2.2 min.", "BoltzTraP2, band interpolation and Boltzmann transport, 3 runs (8 atoms, 4 bands): from 12 s (772 irreducible k-points) to 26 s (2,272 irreducible k-points) on 4 vCPUs (AMD EPYC), summing to 51 s.", "Together these used 39 vCPU-minutes."]}}